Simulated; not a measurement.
{"formula": "Ba7Ir12B12", "space_group": "R-3m", "property": "plasma frequency and Fermi velocity", "method": {"name": "r²SCAN", "program": "The DFT code and BoltzTraP2 26.3.1", "known_error": "In our tests on 28 metals, its plasma frequencies missed the measured ones by 13% in the median and were mostly too high, most of all in the magnets Fe and FeSn, at 1.7 and 2.6 times the measured."}, "notes": ["BoltzTraP2 interpolated the bands from 146 irreducible k-points. The sums over the Fermi surface are at 300 K, without spin–orbit coupling. The plasma frequency is Drude's, unscreened. All electrons are taken to have one mean free path λ, which isn't calculated. Correlations that make electrons heavier are left out.", "These are the figures of the magnetic order that is given, and can change much with that order.", "The remaining notes are on the crystal's structure and ground state.", "r²SCAN can give a metal moments that are too large, or that the real one lacks, and can choose the wrong order."], "caution": "The crystal's structure or ground state is in some doubt; see the notes after the results.", "values": {"plasma_frequency_eV": 1.61, "rms_fermi_velocity_1e5_m_per_s": 2.8, "resistivity_times_mean_free_path_1e-16_ohm_m2": 57.0, "lowest_plasma_frequency_eV": 1.59, "highest_plasma_frequency_eV": 1.66, "resistivity_times_mean_free_path_along_best_axis_1e-16_ohm_m2": 48.5, "resistivity_times_mean_free_path_along_worst_axis_1e-16_ohm_m2": 62.5, "spin_polarisation_of_current_percent": -7}, "structure": {"cell": {"a": 15.334, "c": 8.385}, "sites": [["Ba", "3a", 0, 0, 0], ["Ba", "18h", 0.1014, 0.8986, 0.6909], ["Ir", "18g", 0.3305, 0, 0.5], ["Ir", "18h", 0.1266, 0.8734, 0.1378], ["B", "18f", 0.2272, 0, 0], ["B", "18f", 0.4404, 0, 0]], "relaxed_in": "r²SCAN", "starting_structure": "a measured one from the Crystallography Open Database"}, "ground_state": {"method": "r²SCAN", "program": "dft", "energy_above_hull_meV_per_atom": 0, "magnetic_order": "ferromagnetic", "kind_of_order_is_decided_in_this_method": false}, "notes_on_the_results": {"notes": ["The plasma frequency is 1.59 eV in the ab plane and 1.66 along c, with a root mean square of 1.61.", "The resistivity times λ is 62.5 × 10⁻¹⁶ Ω m² in the ab plane and 48.5 along c, with a harmonic mean of 57.0.", "The mean plasma frequency is 1.10 eV for the majority spin and 1.18 eV for the minority spin, which add in squares. In these sums the two spins have 0.11 and 0.12 states per eV and atom, with root-mean-square velocities of 2.75 and 2.85 × 10⁵ m/s. With one relaxation time, the current's spin polarisation is 7%, in favour of the minority spin.", "The remaining notes are on the crystal's structure and ground state.", "The magnetic order is undecided, since no order with opposed spins was tried."]}, "run_times": {"this_property": ["r²SCAN single point with band energies, 5 runs (31 atoms, 175 k-points, spin-polarised): from 70 s (bands at 26 k-points) to 3.7 min (bands at 320 k-points) on 16 vCPUs (AMD EPYC), summing to 12 min.", "BoltzTraP2, band interpolation and Boltzmann transport, 3 runs (31 atoms): from 4 s (18 bands, 26 irreducible k-points) to 4 s (18 bands, 146 irreducible k-points) on 4 vCPUs (AMD EPYC), summing to 12 s.", "Together these used 3.1 vCPU-hours."]}}